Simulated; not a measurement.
{"material": "amorphous Al₄₅W₃₂Hf₂₃ oxide", "family": "optical oxide films and glasses", "design": {"base": "Al", "second": "Hf", "second_percent": 23, "third": "W", "third_percent": 32, "fourth": null, "fourth_percent": 0}, "nominal_atomic_percent": {"Al": 14.54, "Hf": 7.43, "O": 67.69, "W": 10.34}, "method": "One cell of this glass, which learned potentials quenched from the melt and DFT then relaxed. One cell's values scatter about the glass's. Springs kept the hot anions from pairing. So fast a quench leaves more disorder than a real glass has, and the composition may really crystallise or unmix. VASP then calculated the cells in r²SCAN+rVV10 at one k-point, without spin. A cell counts as relaxed if no force is over 0.15 eV/Å. A learned potential proposes how the ions follow a strain or a field, and directions in which it slides are pinned. That can leave one cell's modulus a fifth too high. The moduli are Voigt's averages, an upper bound. Neighbours are counted within 1.32 times the cation's usual distance to its three nearest anions, and their means are over the cations. The mean bond length averages each kind of bond's median. The formation energy is from the elements' crystals and molecules, whose runs had their own cutoff and k-meshes, with no correction. The electrons' responses are plain r²SCAN's. The spectrum is of independent electrons on a finer mesh, with the empty bands raised by HSE06's shift. Tauc's line is fitted where α is 30,000 to 200,000 per cm, and no gap is given where it ends well below the cells' lowest transitions. The index is at 633 nm, from ε∞ in a finite field, with that spectrum's dispersion.", "check_against_measurements": {"summary": "Against measurements on dense films and bulk glasses of oxides and oxynitrides, this method's mean error, and its root-mean-square error in a change, were: density 1% low and 5% (45 cases); Young's modulus 18% low and 21% (29 cases); index 1% high and 3% (34 cases); dielectric constant κ 3% low and 37% (76 cases); Tauc gap 13% low and 23% (31 cases, and 1 with no value). Over amorphous materials of all sorts, they were 1% high and 2% for 50 bond lengths, and 1% high and 13% for 53 coordination numbers. No formation energy or thermal conductivity was compared.", "properties": {"density": {"bar": "met", "least_change_taken_as_resolved": "12%"}, "Young's modulus": {"bar": "missed, with an error in a change of 21% (23% among films), against a bar of 11% and 64% for predicting no change", "least_change_taken_as_resolved": "26%"}, "refractive index": {"bar": "missed, with an error in a change of 4.1% among films, against a bar of 3.5% and 19% for predicting no change", "least_change_taken_as_resolved": "7%"}, "dielectric constant κ": {"bar": "missed, with an error in a change of 37% (45% among films), against a bar of 15% and 90% for predicting no change", "least_change_taken_as_resolved": "57%"}, "Tauc gap": {"bar": "missed, with an error in a change of 23%, against a bar of 9% and 39% for predicting no change", "least_change_taken_as_resolved": "26%"}, "mean bond length": {"bar": "missed, with an error in a change of 2.7% among films, against a bar of 2% and 22% for predicting no change", "least_change_taken_as_resolved": "4%"}, "mean coordination number": {"bar": "missed, with an error in a change of 13% (15% among films), against a bar of 10% and 69% for predicting no change", "least_change_taken_as_resolved": "17%"}}}, "atoms_in_the_cell": {"Al": 14, "Hf": 7, "O": 65, "W": 10}, "density_g_per_cm3": 5.885, "youngs_modulus_gpa": 77.201, "mean_coordination": 5.29, "mean_bond_length_angstrom": 1.912, "formation_energy_ev_per_atom": -2.892, "bulk_modulus_gpa": 57.082, "shear_modulus_gpa": 30.285, "failures": [], "structure_from_the_learned_potential": {"cubic_cell_side_angstrom": 10.911, "positions_angstrom": {"Al": [[3.141, 2.694, 1.975], [5.778, 3.443, 3.61], [8.808, 2.225, 10.243], [10.788, 2.116, 5.767], [5.056, 5.802, 8.477], [10.403, 4.711, 9.394], [7.797, 5.83, 3.538], [7.575, 1.357, 5.3], [3.892, 9.828, 3.993], [8.98, 4.208, 1.142], [2.468, 0.023, 1.709], [4.351, 0.774, 10.172], [6.72, 4.574, 6.211], [8.826, 2.674, 7.404]], "Hf": [[1.368, 2.003, 10.383], [10.187, 10.258, 1.168], [8.92, 7.185, 0.47], [1.574, 10.637, 8.006], [10.105, 5.584, 6.118], [0.063, 7.936, 8.626], [2.7, 2.068, 4.949]], "O": [[10.248, 3.605, 6.607], [8.879, 7.179, 9.219], [5.561, 2.041, 10.686], [3.922, 10.115, 2.296], [3.765, 0.388, 4.92], [1.313, 8.628, 6.827], [9.189, 3.527, 8.939], [4.911, 10.082, 10.776], [8.106, 10.571, 4.492], [10.378, 9.988, 7.73], [9.713, 5.288, 10.877], [7.906, 9.452, 8.431], [6.53, 4.882, 4.445], [9.188, 5.479, 4.485], [1.297, 1.198, 6.302], [3.267, 6.044, 8.375], [7.618, 7.597, 3.639], [1.491, 3.195, 1.46], [6.225, 7.17, 8.322], [0.869, 6.327, 5.224], [3.251, 1.334, 0.698], [2.159, 3.955, 6.463], [7.137, 8.229, 0.328], [10.745, 8.963, 4.389], [3.487, 10.267, 7.213], [8.351, 1.318, 8.64], [9.992, 0.758, 2.673], [6.654, 9.81, 2.53], [7.366, 2.972, 6.489], [5.306, 4.933, 7.051], [8.237, 5.744, 1.82], [6.357, 0.278, 6.173], [0.14, 0.94, 9.167], [0.592, 2.653, 4.229], [1.411, 9.453, 1.376], [9.735, 7.502, 6.904], [3.118, 7.246, 10.908], [7.714, 3.28, 0.273], [9.234, 1.395, 6.073], [1.036, 3.818, 9.445], [5.237, 0.798, 8.584], [8.895, 0.435, 10.828], [2.181, 1.296, 3.006], [0.81, 0.778, 1.001], [2.644, 8.635, 4.308], [0.342, 5.809, 8.197], [6.172, 4.108, 2.029], [3.442, 3.413, 8.844], [1.534, 6.683, 2.205], [0.252, 7.184, 10.616], [4.15, 2.254, 6.46], [6.693, 2.074, 4.013], [9.938, 9.294, 10.159], [4.929, 7.672, 1.808], [2.694, 0.845, 9.307], [10.225, 2.681, 0.384], [9.707, 3.506, 2.618], [9.65, 8.478, 1.746], [3.974, 3.108, 3.542], [5.69, 5.045, 9.974], [5.315, 9.082, 4.67], [3.974, 3.82, 0.845], [7.982, 5.728, 6.915], [7.389, 8.413, 6.12], [1.519, 9.119, 9.264]], "W": [[5.711, 9.045, 1.161], [7.083, 9.136, 4.377], [5.694, 3.735, 0.315], [1.664, 7.656, 0.797], [2.323, 4.508, 8.138], [9.185, 10.574, 8.968], [1.133, 8.115, 5.11], [4.748, 0.62, 6.891], [0.086, 2.268, 2.396], [7.859, 7.495, 7.654]]}}, "structure_relaxed_by_dft": {"cubic_cell_side_angstrom": 10.833, "positions_angstrom": {"Al": [[3.139, 2.701, 1.941], [5.698, 3.457, 3.619], [8.717, 2.212, 10.225], [10.709, 2.088, 5.749], [4.966, 5.842, 8.488], [10.206, 4.742, 9.313], [7.602, 5.812, 3.523], [7.54, 1.35, 5.208], [3.849, 9.718, 3.936], [8.927, 4.186, 1.225], [2.473, 0.041, 1.636], [4.375, 0.781, 10.059], [6.601, 4.544, 6.241], [8.708, 2.643, 7.379]], "Hf": [[1.448, 2.043, 10.238], [10.195, 10.144, 1.192], [8.877, 7.131, 0.488], [1.617, 10.515, 7.922], [9.943, 5.524, 6.042], [0.109, 7.858, 8.548], [2.666, 2.058, 4.911]], "O": [[10.144, 3.564, 6.596], [8.873, 7.06, 9.165], [5.521, 2.117, 10.505], [3.91, 10.037, 2.241], [3.724, 0.367, 4.848], [1.363, 8.476, 6.799], [8.998, 3.54, 8.906], [4.907, 10.019, 10.668], [8.122, 10.534, 4.393], [10.372, 9.866, 7.663], [9.644, 5.246, 0.03], [7.93, 9.368, 8.392], [6.35, 4.901, 4.496], [8.973, 5.362, 4.456], [1.292, 1.148, 6.278], [3.167, 5.971, 8.38], [7.582, 7.592, 3.652], [1.507, 3.2, 1.399], [6.144, 7.186, 8.285], [0.737, 6.284, 5.066], [3.287, 1.355, 0.669], [2.12, 3.907, 6.408], [7.122, 8.19, 0.359], [10.624, 9.008, 4.426], [3.494, 10.122, 7.112], [8.281, 1.295, 8.624], [10.002, 0.732, 2.674], [6.591, 9.8, 2.515], [7.257, 2.929, 6.443], [5.21, 4.86, 7.138], [8.144, 5.731, 1.837], [6.335, 0.186, 6.001], [0.148, 0.93, 9.069], [0.623, 2.637, 4.232], [1.441, 9.383, 1.334], [9.649, 7.456, 6.841], [3.287, 7.326, 10.697], [7.649, 3.258, 0.37], [9.154, 1.365, 6.058], [0.851, 3.79, 9.36], [5.261, 0.74, 8.461], [8.882, 0.416, 10.781], [2.131, 1.292, 2.942], [0.845, 0.782, 0.908], [2.564, 8.565, 4.207], [0.34, 5.726, 8.062], [6.103, 4.171, 2.071], [3.127, 3.273, 8.939], [1.734, 6.601, 2.043], [0.38, 7.021, 10.45], [4.127, 2.218, 6.412], [6.653, 2.093, 3.941], [9.923, 9.195, 10.104], [4.928, 7.595, 1.855], [2.72, 0.761, 9.228], [10.131, 2.66, 0.446], [9.667, 3.483, 2.68], [9.697, 8.356, 1.764], [3.922, 3.091, 3.524], [5.666, 5.13, 9.97], [5.247, 8.952, 4.603], [3.952, 3.844, 0.842], [7.886, 5.681, 6.916], [7.322, 8.376, 6.103], [1.554, 9.027, 9.238]], "W": [[5.663, 8.986, 1.168], [7.029, 9.135, 4.367], [5.681, 3.777, 0.333], [1.79, 7.621, 0.66], [2.176, 4.482, 8.086], [9.22, 10.525, 8.93], [1.075, 8.061, 5.058], [4.739, 0.566, 6.776], [0.126, 2.254, 2.347], [7.8, 7.481, 7.632]]}}, "run_times": ["melt and quench on the learned potential PET-MAD-S 1.6 (with VASP's single points, to correct its pressure), 6 runs (96 to 99 atoms): 4,297 to 5,980 s each on 4 vCPUs (Intel Xeon).", "r²SCAN+rVV10 relaxation in VASP, 6 runs (96 to 99 atoms): 371 to 2,269 s each on 16 vCPUs (AMD EPYC, Intel Xeon).", "r²SCAN response to a field in VASP, 4 runs (96 to 99 atoms): 1,316 to 1,546 s each on 16 vCPUs (AMD EPYC, Intel Xeon).", "r²SCAN+rVV10 force constants in VASP, 4 runs (96 to 99 atoms): 432 to 569 s each on 16 vCPUs (AMD EPYC, Intel Xeon).", "r²SCAN+rVV10 elastic constants in VASP, 6 runs (96 to 99 atoms): 674 to 1,273 s each on 16 vCPUs (AMD EPYC, Intel Xeon).", "HSE06 levels in VASP, 4 runs (96 to 99 atoms): 84 to 241 s each on 16 vCPUs (AMD EPYC, Intel Xeon).", "r²SCAN optical spectrum in VASP, 4 runs (96 to 99 atoms): 439 to 709 s each on 16 vCPUs (AMD EPYC, Intel Xeon)."]}